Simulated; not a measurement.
{"formula": "Hf4AlGe", "space_group": "I422", "property": "relaxed structure and formation energy", "method": {"name": "r²SCAN", "program": "dft", "known_error": "On alloys and other crystals with few anions or none in our tests, it missed measured formation enthalpies by 0.05 eV per atom and volumes by 1.5% on average. Its competing phases and elements may have used any of our builds. Put on one zero, their energies agreed within 0.13 meV per atom in nine of ten, but about one magnetic run in fifty ended in another state."}, "notes": ["A learned potential took the relaxation's first steps, and DFT finished it. No distortion of lower symmetry was looked for, except any that an order of spins or orbitals brings, so the crystal may be unstable against one.", "The values with spin–orbit coupling rest on a further run, with no atom moved. All the others leave it out.", "The hull is built from a list of measured and predicted phases of these elements, in the same method. Most of those were relaxed by a learned potential and then loosely by DFT, which in a few left the potential's cell as it was.", "In our tests the cohesive energies of 22 transition metals missed by 0.4 eV per atom on average, and a compound carries its elements' errors in proportion.", "The states at the Fermi level are averaged over about 0.1 eV.", "The formation energy is relative to hcp Hf, fcc Al and diamond Ge."], "values": {"formation_energy_eV_per_atom": -0.542, "energy_above_hull_meV_per_atom": 0, "cohesive_energy_eV_per_atom": 6.03, "band_gap_eV": 0.0, "states_at_fermi_level_per_eV_per_atom": 0.58, "unenhanced_sommerfeld_coefficient_mJ_per_K2_per_mol_of_atoms": 1.36, "density_g_per_cm3": 11.46, "volume_Å3_per_atom": 19.65, "magnetic_order": "none", "formation_energy_with_spin_orbit_eV_per_atom": -0.543, "band_gap_with_spin_orbit_eV": 0.0, "states_at_fermi_level_with_spin_orbit_per_eV_per_atom": 0.58, "dimensions_of_bonding": 3, "is_polar": false, "nearest_neighbours_Å": {"Al–Ge": 2.63, "Hf–Al": 2.86}, "neighbours": {"Hf": "2 Al at 2.86 Å, 2 Ge at 2.86 Å and 11 Hf at 2.90 to 3.59 Å", "Al": "2 Ge at 2.63 Å and 8 Hf at 2.86 Å", "Ge": "2 Al at 2.63 Å and 8 Hf at 2.86 Å"}, "lowest_mixture_of_other_formulas": [{"formula": "Hf2Ge", "space_group": "I4/mcm", "share_of_atoms": 0.5, "formation_energy_eV_per_atom": -0.718, "structure_is_from": "the Materials Project"}, {"formula": "Hf4Al3", "space_group": "P6/mmm", "share_of_atoms": 0.389, "formation_energy_eV_per_atom": -0.446, "structure_is_from": "the Materials Project"}, {"formula": "Hf", "share_of_atoms": 0.111}], "energy_above_that_mixture_meV_per_atom": -9}, "structure": {"cell": {"a": 6.701, "c": 5.251}, "sites": [["Hf", "8j", 0.1532, 0.6532, 0.25], ["Al", "2a", 0, 0, 0], ["Ge", "2b", 0, 0, 0.5]], "relaxed_in": "r²SCAN", "before_relaxation": {"source": "a guess, made by putting other elements into another crystal's structure, and relaxing or resizing it with learned potentials", "space_group": "I422", "cell": {"a": 6.69, "c": 5.262}, "sites": [["Hf", "8j", 0.1534, 0.6534, 0.25], ["Al", "2a", 0, 0, 0], ["Ge", "2b", 0, 0, 0.5]]}}, "notes_on_the_results": {"notes": ["Learned potentials relaxed some other structures of this formula and put them higher, and DFT didn't calculate them, so one may still be lower. The nearest is in space group P4/mcc, and is estimated to lie about 30 meV per atom higher.", "The relaxed crystal is itself among the listed phases, one built by analogy with a form of Hf₄GaGe.", "No lower state came from starting with parallel spins."]}, "run_times": {"relaxation_and_ground_state": ["The learned potential PET-MAD, first guess at the structure, which DFT may not use (6 atoms): 12 s on 4 vCPUs (Intel Xeon).", "r²SCAN single point, 5 runs (6 atoms): from 8 s (256 k-points, light settings) to 18 s (720 k-points) on 4 vCPUs (AMD EPYC), summing to 64 s.", "r²SCAN relaxation (6 atoms, 7×7×7 k-mesh, 4 steps): 14 s on 4 vCPUs (AMD EPYC).", "r²SCAN relaxation (6 atoms, 720 k-points, 3 steps): 11 s on 16 vCPUs (AMD EPYC).", "r²SCAN single point with band energies (6 atoms, 360 k-points, bands at 216 k-points): 27 s on 4 vCPUs (AMD EPYC).", "r²SCAN single point with density of states (6 atoms, 6×6×6 k-mesh, 12×12×12 k-mesh for the density of states): 22 s on 4 vCPUs (AMD EPYC).", "r²SCAN+SOC single point with density of states (6 atoms, 6×6×6 k-mesh, 12×12×12 k-mesh for the density of states): 21 s on 16 vCPUs (AMD EPYC).", "Together these used 18 vCPU-minutes."]}}